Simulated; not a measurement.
{"material": "amorphous SiO₂/largely crystalline HfO₂ with an oxide layer of 75% U and 25% Al", "family": "dipole layers between amorphous silica and largely crystalline hafnia", "design": {"dopant": "U", "codopant": "Al", "share": 25}, "added_cations_1e14_per_cm2": {"Al": 1.81, "U": 5.44}, "method": "Learned potentials made this structure. NEP89 quenched the two films, and PET-MAD relaxed them, and then, with every mass set to 25 u, melted the middle of the stack at 5000 K, held it at 3200 K for 4.5 ps, cooled it to 1400 K in 9 ps and then to 100 K, and relaxed it. r²SCAN at 500 eV (PAW, Γ point, dipole correction) then relaxed it for up to 12 steps, towards 0.12 eV/Å. Atoms tagged 0 stayed where the potentials put them, and those tagged 2 moved as one body. The undoped stacks' and crystalline oxides' values were calculated beforehand in the DFT code, with the same PAW files. A threshold shift is the vacuum step of a blank, which is the same stack with a layer of HfO₂, less this stack's.", "check_against_measurements": "This method missed its check: for six elements, differences between mean shifts were 0.32 V off, where 0.25 was allowed and predicting no change gives 0.44. That supports a large change's direction, and not its size. The other quantities are unchecked. Measured with Al alone, in other stacks: +40 mV for each 10¹⁴/cm² (Suarez-Segovia et al., IEEE Electron Device Letters), and +0.12 V for 0.56 nm of its oxide (Zheng et al., IEEE Transactions on Electron Devices, 2022). No measured shift was compared for U.", "limits": "There is no silicon channel, gate metal or fixed charge, and the layer was put at the interface by hand. The potentials have no explicit long-range electrostatics. PET-MAD's energies favour large dipoles more than r²SCAN's do, so it probably exaggerates differences between layers. The slab's free faces can set its gap. The melt's height is fixed by an assumed volume for each oxide, which the added thickness mostly repeats.", "note": "This is one small glass. Its step scatters from glass to glass by 0.6 to 1.2 V, depending on the layer, so only the mean of many is a prediction. A state's shares are as the DFT code divides it among the atoms, and another division would give other shares.", "zero_of_the_shifts": "The blank only adds HfO₂ to HfO₂, which should shift nothing, yet its vacuum step lies 0.26 ± 0.05 V from that of the stack with no layer, for an unknown cause. So the zero of these shifts is unsure by about that much, and those from the blank were mostly more negative than the measured ones. This layer's mean shift is negative from the blank and positive from the stack with no layer, so the calculation doesn't show which way it moves a threshold.", "threshold_shift_of_all_cells_V": {"mean": -0.113, "standard_error": 0.063, "cells": 118, "mean_from_the_stack_with_no_layer": 0.161}, "r2SCAN": {"vacuum_step_hafnia_less_silica_eV": -1.454, "slab_gap_eV": 1.62, "highest_filled_state_shares": {"O": 0.95, "Si": 0.0, "Hf": 0.05, "Al": 0.0, "U": 0.0}, "lowest_empty_state_shares": {"O": 0.1, "Si": 0.0, "Hf": 0.0, "Al": 0.0, "U": 0.9}, "threshold_shift_V": -0.441, "largest_force_left_eV_per_angstrom": 0.08, "dopants": {"Al": {"effective_coordination_number": 3.95, "oxygen_bond_angstrom": 1.75, "share_of_its_oxygens_on_Si": 0.38, "share_of_its_oxygens_on_Hf": 0.62}, "U": {"effective_coordination_number": 5.14, "oxygen_bond_angstrom": 2.066, "share_of_its_oxygens_on_Si": 0.2, "share_of_its_oxygens_on_Hf": 0.57}}, "Si_O_Si_bridges": 43, "oxygens_on_one_Si": 10, "O_O_bonds": 0}, "structure_from_the_learned_potentials": {"cell_angstrom": [10.5, 10.5, 30.0], "elements": "O O O O Si Si O Si Si Si Si O O Si O O O O Si O O O Si O O O Si Si O Si Si Si Si O O O O Si O O O Si O Si O O O O Si O O O O O O Si Si O Si O O O O O Si O O O O Si O O Hf O O O O O O O O O O O O O O Hf O Hf O Hf O O Hf O O O O O Hf Hf O Hf O O O O O Hf O Hf Hf Hf O Hf O Hf O Hf O O O O O O Hf Hf Hf O Hf O O O Hf Hf Hf O O O O Hf Hf O Al Al O O O O U O U O U O O O O O O O O U U O O U O O O O O", "tags": "11100110101111110100100100100100010101110111101110000011010011101010010111211112112221122211221212112121222222211222121212121112221211212112111211111111111111111111111111111", "positions_angstrom": [[1.618, 3.332, 10.519], [1.272, 8.639, 14.608], [2.701, 7.146, 12.814], [1.158, 9.436, 7.228], [10.282, 9.322, 8.034], [6.517, 5.56, 12.624], [1.326, 4.382, 15.476], [3.871, 9.848, 6.542], [2.405, 3.412, 11.947], [7.702, 5.45, 6.494], [3.978, 0.138, 9.414], [3.802, 6.903, 10.456], [3.274, 2.074, 12.186], [9.294, 6.338, 12.502], [3.258, 10.026, 12.889], [7.032, 3.997, 12.536], [6.388, 6.367, 6.295], [0.97, 0.814, 12.142], [8.786, 3.986, 8.887], [4.925, 8.612, 6.372], [10.226, 4.611, 9.18], [4.45, 1.598, 8.864], [5.206, 7.167, 7.055], [7.598, 9.215, 10.532], [5.641, 7.363, 8.62], [8.546, 9.056, 5.454], [2.809, 6.228, 11.549], [4.771, 2.083, 7.351], [7.656, 3.997, 5.759], [1.186, 4.72, 9.801], [1.164, 9.407, 5.616], [3.706, 4.853, 7.951], [9.131, 0.048, 5.857], [4.863, 4.914, 9.095], [3.899, 6.18, 7.015], [8.025, 3.491, 10.19], [9.299, 10.493, 7.487], [8.389, 3.567, 11.76], [7.685, 4.576, 19.076], [3.347, 4.728, 11.958], [9.624, 7.906, 7.574], [9.164, 8.975, 10.891], [10.336, 6.58, 13.712], [9.937, 0.864, 12.629], [5.172, 9.866, 10.164], [0.422, 7.996, 5.208], [2.717, 0.236, 10.394], [6.162, 6.064, 11.1], [5.19, 6.338, 9.837], [3.931, 3.467, 7.119], [6.352, 2.299, 7.218], [4.395, 0.877, 6.307], [0.125, 0.099, 5.151], [2.744, 9.601, 5.358], [9.345, 9.944, 12.19], [2.558, 0.634, 11.945], [9.46, 7.758, 5.938], [9.468, 7.453, 11.335], [7.792, 2.586, 6.565], [8.871, 6.288, 5.718], [9.449, 4.799, 11.98], [9.099, 2.16, 12.118], [5.414, 5.697, 13.809], [8.246, 1.367, 5.575], [6.271, 9.733, 11.331], [8.867, 2.793, 7.776], [3.16, 6.195, 16.139], [2.251, 5.004, 8.649], [7.91, 5.144, 8.099], [0.075, 7.598, 14.94], [3.472, 9.816, 8.13], [10.181, 9.36, 9.662], [2.408, 8.169, 16.688], [5.107, 7.518, 17.386], [1.516, 9.594, 24.846], [4.787, 8.588, 20.222], [4.422, 1.037, 17.984], [9.415, 7.66, 18.531], [5.622, 6.053, 20.894], [6.758, 6.096, 24.849], [2.857, 6.214, 21.139], [2.488, 4.269, 18.781], [1.83, 7.844, 23.03], [9.574, 9.599, 24.797], [9.57, 6.103, 24.804], [2.126, 6.99, 18.392], [6.802, 2.324, 17.058], [5.611, 0.846, 24.418], [4.361, 4.353, 22.836], [8.203, 6.1, 23.327], [0.263, 5.467, 20.39], [2.767, 8.007, 20.069], [4.36, 0.846, 22.832], [7.086, 4.348, 23.034], [6.474, 7.8, 20.913], [7.085, 0.848, 23.033], [8.752, 10.277, 17.235], [4.316, 6.106, 24.795], [7.805, 2.653, 21.24], [6.315, 9.814, 16.824], [5.614, 4.348, 24.421], [5.278, 9.628, 18.523], [7.084, 7.848, 23.036], [5.068, 3.042, 17.876], [1.834, 0.846, 23.029], [9.613, 0.848, 22.843], [9.572, 2.598, 24.798], [6.759, 9.598, 24.849], [1.831, 4.35, 23.024], [2.948, 9.596, 23.313], [4.317, 9.599, 24.786], [1.47, 0.733, 20.796], [1.635, 5.279, 17.305], [0.368, 0.846, 24.424], [9.612, 4.35, 22.844], [5.61, 7.847, 24.422], [2.106, 1.494, 14.901], [0.369, 4.347, 24.425], [1.202, 3.486, 13.031], [0.366, 7.845, 24.428], [6.979, 8.251, 18.941], [1.515, 6.093, 24.848], [2.771, 9.826, 21.177], [1.515, 2.6, 24.841], [0.555, 2.133, 16.801], [7.923, 9.459, 21.239], [10.33, 0.746, 18.067], [2.951, 6.098, 23.316], [8.201, 9.598, 23.326], [4.318, 2.598, 24.785], [8.084, 0.87, 20.405], [6.759, 2.597, 24.845], [1.761, 1.094, 18.868], [3.843, 8.547, 15.13], [8.203, 2.597, 23.324], [1.942, 4.526, 20.615], [2.95, 2.599, 23.311], [6.517, 0.486, 19.386], [2.173, 2.573, 21.22], [9.613, 7.845, 22.843], [8.109, 6.335, 21.193], [6.612, 4.387, 20.792], [9.864, 7.182, 20.437], [4.36, 7.846, 22.833], [7.351, 0.716, 16.554], [2.756, 8.575, 13.703], [9.995, 1.119, 14.243], [5.887, 8.684, 12.575], [8.935, 3.555, 15.574], [3.264, 9.235, 18.218], [8.388, 4.008, 17.381], [8.936, 2.103, 18.573], [2.732, 1.073, 16.769], [7.792, 6.455, 13.083], [8.033, 8.121, 17.099], [7.75, 6.185, 16.74], [6.514, 7.952, 15.204], [10.085, 0.39, 20.078], [5.248, 3.444, 19.776], [0.855, 8.435, 20.418], [1.35, 5.952, 10.851], [3.365, 2.928, 16.74], [10.196, 4.772, 17.699], [0.462, 2.819, 14.826], [5.654, 10.047, 14.161], [6.275, 0.536, 12.288], [1.317, 10.035, 16.811], [5.231, 6.493, 15.769], [7.32, 0.486, 14.803], [4.617, 0.744, 15.194], [5.562, 4.696, 16.845], [9.194, 8.306, 15.382], [0.675, 6.976, 16.319]]}, "structure_after_r2SCAN": {"cell_angstrom": [10.5, 10.5, 30.0], "elements": "O O O O Si Si O Si Si Si Si O O Si O O O O Si O O O Si O O O Si Si O Si Si Si Si O O O O Si O O O Si O Si O O O O Si O O O O O O Si Si O Si O O O O O Si O O O O Si O O Hf O O O O O O O O O O O O O O Hf O Hf O Hf O O Hf O O O O O Hf Hf O Hf O O O O O Hf O Hf Hf Hf O Hf O Hf O Hf O O O O O O Hf Hf Hf O Hf O O O Hf Hf Hf O O O O Hf Hf O Al Al O O O O U O U O U O O O O O O O O U U O O U O O O O O", "tags": "11100110101111110100100100100100010101110111101110000011010011101010010111211112112221122211221212112121222222211222121212121112221211212112111211111111111111111111111111111", "positions_angstrom": [[1.616, 3.454, 10.606], [1.391, 8.834, 14.653], [2.603, 7.412, 12.68], [1.158, 9.436, 7.228], [10.282, 9.322, 8.034], [6.54, 5.718, 12.656], [1.491, 4.682, 15.601], [3.871, 9.848, 6.542], [2.466, 3.601, 11.985], [7.702, 5.45, 6.494], [4.007, 0.137, 9.41], [3.792, 7.021, 10.392], [3.37, 2.276, 12.177], [9.337, 6.534, 12.626], [3.348, 10.263, 13.007], [7.099, 4.169, 12.604], [6.388, 6.367, 6.295], [1.09, 1.035, 12.202], [8.786, 3.986, 8.887], [4.925, 8.612, 6.372], [10.23, 4.612, 9.17], [4.45, 1.598, 8.864], [5.206, 7.167, 7.055], [7.67, 9.297, 10.66], [5.641, 7.363, 8.62], [8.546, 9.056, 5.454], [2.768, 6.411, 11.484], [4.771, 2.083, 7.351], [7.656, 3.997, 5.759], [1.178, 4.789, 9.798], [1.164, 9.407, 5.616], [3.706, 4.853, 7.951], [9.131, 0.048, 5.857], [4.839, 4.936, 9.129], [3.899, 6.18, 7.015], [8.08, 3.577, 10.256], [9.299, 10.493, 7.487], [8.46, 3.757, 11.817], [7.895, 5.062, 19.164], [3.36, 4.948, 11.961], [9.624, 7.906, 7.574], [9.256, 9.152, 10.974], [10.305, 6.751, 13.915], [10.067, 1.101, 12.715], [5.244, 9.903, 10.135], [0.422, 7.996, 5.208], [2.812, 0.288, 10.471], [6.13, 6.148, 11.132], [5.17, 6.373, 9.84], [3.931, 3.467, 7.119], [6.352, 2.299, 7.218], [4.395, 0.877, 6.307], [0.125, 0.099, 5.151], [2.744, 9.601, 5.358], [9.462, 10.203, 12.21], [2.668, 0.821, 11.984], [9.46, 7.758, 5.938], [9.61, 7.674, 11.52], [7.792, 2.586, 6.565], [8.871, 6.288, 5.718], [9.493, 5.014, 12.045], [9.202, 2.387, 12.229], [5.473, 5.877, 13.889], [8.246, 1.367, 5.575], [6.281, 9.771, 11.352], [8.867, 2.793, 7.776], [3.419, 6.453, 16.349], [2.251, 5.004, 8.649], [7.91, 5.144, 8.099], [0.172, 7.837, 15.061], [3.472, 9.816, 8.13], [10.205, 9.42, 9.669], [2.594, 8.472, 16.721], [5.478, 7.714, 17.404], [1.926, 10.084, 24.935], [4.94, 8.893, 20.267], [4.662, 1.419, 18.156], [9.651, 8.355, 18.608], [5.842, 6.461, 21.03], [7.168, 6.585, 24.938], [3.038, 6.659, 21.239], [2.46, 4.73, 19.075], [2.24, 8.333, 23.119], [9.983, 10.088, 24.886], [9.98, 6.593, 24.893], [2.29, 7.411, 18.467], [6.985, 2.596, 17.171], [6.02, 1.336, 24.507], [4.77, 4.843, 22.925], [8.612, 6.589, 23.416], [0.386, 6.315, 20.551], [2.931, 8.421, 20.151], [4.77, 1.336, 22.92], [7.496, 4.838, 23.122], [6.623, 8.193, 21.117], [7.495, 1.337, 23.122], [8.965, 10.751, 17.206], [4.726, 6.596, 24.884], [8.159, 3.163, 21.353], [6.569, 10.138, 17.042], [6.024, 4.837, 24.51], [5.497, 10.076, 18.725], [7.494, 8.337, 23.125], [5.318, 3.376, 18.037], [2.243, 1.336, 23.118], [10.022, 1.337, 22.932], [9.982, 3.087, 24.887], [7.169, 10.087, 24.938], [2.241, 4.84, 23.113], [3.358, 10.085, 23.402], [4.727, 10.088, 24.875], [1.682, 1.121, 20.932], [1.802, 5.61, 17.461], [0.778, 1.335, 24.513], [10.022, 4.84, 22.933], [6.02, 8.336, 24.511], [2.327, 1.975, 15.029], [0.778, 4.836, 24.514], [1.321, 3.731, 13.128], [0.776, 8.334, 24.517], [7.174, 8.641, 19.122], [1.924, 6.582, 24.936], [3.114, 10.294, 21.272], [1.925, 3.089, 24.93], [0.758, 2.496, 16.937], [8.396, 9.821, 21.308], [10.447, 1.166, 18.202], [3.361, 6.587, 23.405], [8.61, 10.087, 23.414], [4.728, 3.088, 24.874], [8.307, 1.344, 20.581], [7.169, 3.087, 24.934], [1.945, 1.365, 18.95], [3.99, 8.614, 15.055], [8.612, 3.087, 23.413], [1.854, 5.065, 20.874], [3.359, 3.088, 23.4], [6.678, 0.864, 19.716], [2.193, 3.036, 21.315], [10.023, 8.334, 22.932], [8.335, 6.845, 21.297], [6.906, 4.84, 20.918], [9.974, 8.035, 20.619], [4.77, 8.336, 22.922], [7.506, 1.055, 16.537], [2.832, 8.736, 13.683], [10.169, 1.392, 14.329], [5.798, 8.766, 12.582], [9.059, 3.901, 15.687], [3.562, 9.577, 18.138], [8.511, 4.417, 17.468], [9.085, 2.529, 18.715], [2.929, 1.414, 16.925], [7.797, 6.647, 13.102], [8.178, 8.543, 17.253], [7.988, 6.592, 16.83], [6.635, 8.352, 15.182], [10.266, 0.888, 20.195], [5.583, 3.825, 19.908], [1.099, 9.155, 20.49], [1.331, 6.076, 10.782], [3.532, 3.316, 17.03], [10.342, 5.093, 17.826], [0.61, 3.133, 14.947], [5.714, 10.173, 14.196], [6.294, 0.588, 12.324], [1.592, 10.388, 16.789], [5.466, 6.727, 15.814], [7.291, 0.753, 14.82], [4.639, 0.732, 15.424], [5.963, 4.948, 16.921], [9.351, 8.647, 15.523], [0.852, 7.249, 16.42]]}, "run_times": ["melt and quench of 2 cells with the learned potential PET-MAD, 64 runs (173 atoms): 2,999 to 6,741 s each on 4 vCPUs (AMD EPYC, Intel Xeon).", "r²SCAN relaxation, 126 runs (173 atoms): 633 to 6,068 s each on 16 vCPUs (AMD EPYC, Intel Xeon).", "HSE06 single point, 4 runs (173 atoms): 687 to 966 s each on 16 vCPUs (AMD EPYC, Intel Xeon)."]}